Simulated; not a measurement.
{"formula": "InSb", "space_group": "F-43m", "property": "relaxed structure and ground state", "method": {"name": "optB86b-vdW", "program": "VASP 6.6.1", "in_general": "The crystal is relaxed with density functional theory in VASP, a plane-wave PAW code, using optB86b-vdW, a nonlocal van der Waals functional, with spin. DFT starts from a learned potential's guess (PET-MAD or PET-OMat) where that lies near the starting structure, and from the starting structure too where the guess goes far. A few collinear magnetic orders are tried wherever a moment survives, and the relaxation keeps the starting symmetry unless such an order lowers it. All this is at 0 K, for perfectly ordered crystals, without zero-point energy, spin–orbit coupling or a Hubbard U. VASP gives the energies, forces and stresses, and our own optimiser moves the atoms and the cell, with the stress corrected for the finite cutoff."}, "values": {"volume_Å3_per_atom": 35.45, "density_g_per_cm3": 5.54, "formation_energy_eV_per_atom": -0.066, "band_gap_eV": 0.0, "magnetic_order": "none"}, "structure": {"cell": {"a": 6.57}, "sites": [["In", "4a", 0, 0, 0], ["Sb", "4c", 0.25, 0.25, 0.25]], "relaxed_in": "optB86b-vdW", "starting_structure": "a measured one from the Crystallography Open Database", "before_relaxation": {"space_group": "F-43m", "cell": {"a": 6.487}, "sites": [["In", "4a", 0, 0, 0], ["Sb", "4c", 0.25, 0.25, 0.25]]}}, "measured": ["Measured at an unlisted temperature: a = 6.478 Å (Wyckoff, Crystal Structures, volume 1, 1963; COD 9008853). The relaxed volume is 4.3% larger.", "The calculation began from the structure of COD 1538815 (Kolm et al., Physical Review 108, 965, 1957)."], "notes_on_the_results": {"notes": ["Relaxed InSb: space group F-43m, 2 atoms in the primitive cell, 35.45 Å³ per atom, 5.54 g/cm³", "Neighbours: In has 4 Sb at 2.84 Å [tetrahedron]. Sb has 4 In at 2.84 Å [tetrahedron].", "Formation energy: −0.066 eV per atom, from tetragonal In (space group I4/mmm) and rhombohedral Sb (space group R-3m).", "Magnetism: no moments survive from a start with parallel spins.", "Band gap (optB86b-vdW): none, or under 0.05 eV, as the valence and conduction bands touch or nearly do. The density of states at the Fermi level, averaged over about 0.1 eV, is under 0.02 per eV per atom."]}, "run_times": {"this_calculation": ["VASP, optB86b-vdW single point (2 atoms, 4×4×4 k-mesh, spin-polarised, light settings): 16 s on 16 vCPUs (AMD EPYC).", "The learned potential PET-OMat, finite-difference Hessian to precondition DFT's relaxation, 2 runs (2 atoms): 8 to 9 s each on 4 vCPUs (AMD EPYC).", "VASP, optB86b-vdW relaxation, 2 runs (2 atoms, 3 steps): 67 s (9×9×9 k-mesh) and 74 s (12×12×12 k-mesh) on 16 vCPUs (AMD EPYC).", "VASP, optB86b-vdW single point with band energies (2 atoms, 9×9×9 k-mesh, bands at 256 k-points): 50 s on 16 vCPUs (AMD EPYC).", "Together these used 56 vCPU-minutes."]}}